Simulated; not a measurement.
{"formula": "PbTiO3", "space_group": "P4mm", "property": "a dopant's or impurity's charge states, levels and formation energy", "of": {"defect": "Li on Pb's site"}, "series": ["Guests on Pb's site in PbTiO3 (P4mm)", "Li on Pb's site in different crystals"], "results": {"r²SCAN": {"method": {"name": "r²SCAN supercell at one k-point, searched from several starting structures in PBEsol, corrected for its size, and set against HSE06's band edges, with the energies of the states that are stable or nearly so from a larger supercell of 115 atoms", "program": "VASP 6.6.1 for the supercells and the alignment of the band edges, and our DFT code for the host's permittivities, gap in HSE06 and competing phases, with our own scripts for the search, the relaxations and the size correction", "known_error": "As it's run here, 23 levels of single acceptors were 0.20 eV from measured ones on average, or 48% of their mean depth, and mostly too deep. It gave no value for 1 more, which may be the harder ones. The tests of the method as it's run here weren't blind: the calculation, and our rules for which values count, were refined after results on those cases had been seen, though nothing was fitted to them. With earlier builds and no larger supercell, a blind test missed our pass mark on 15 acceptors, whose depths were 0.20 eV from measured ones on average (75% of the mean depth), and mostly too large. Formation energies were checked only for 8 interstitial 3d metals in Si, and were 0.43 eV (16%) from measured ones on average, and mostly too low.", "formation_energies": "They are VASP's, all lowered by 0.02 eV, which is our DFT code's difference from it on single points at a charge of −1, each with its own elements. That is because VASP's PAW files here are lighter."}, "values": {"host_band_gap_in_HSE06_eV": 3.06, "stable_charges": [0, -1], "transition_levels": [{"charges": "0/-1", "rests_on": "a hydrogen-like model with r²SCAN's band mass", "above_valence_band_eV": 0.01, "below_conduction_band_eV": 3.05, "kind": "shallow acceptor"}], "formation_energy_with_fermi_level_at_valence_band_top_eV": {"0": 1.72, "-1": 1.73}, "formation_energy_with_fermi_level_in_mid_gap_eV": 0.2, "growth_for_these_energies": {"favours_the_defect": "most", "chemical_potentials_from_elements_at_0_K_eV": {"Li": -3.05, "Pb": -1.59}, "in_equilibrium_with": ["O₂ gas at 1000 K and 1 bar", "solid Li₂TiO₃ from the Materials Project", "solid PbTi₃O₇ from the Materials Project"]}}, "bader_charges": {"method": "Bader's partition of r²SCAN's density in our DFT code, on VASP's structures and spins, in units of e. They are usually much smaller than formal charges.", "by_the_cell's_charge": {"−1": {"guest": 0.91, "atom_that_it_replaces": 1.43, "nearest_neighbours": [{"element": "O", "count": 4, "mean_charge": -1.3, "in_the_perfect_crystal": -1.27}]}}}, "second_code": {"method": "Our DFT code repeated the stable states in r²SCAN as single points on VASP's structures and spins, with its own PAW files and its own energies of the elements. It then searched each for a lower electronic state, with the spin free and the atoms held. The structures, the band edges, any change in a larger supercell and any hydrogen-like estimate are taken from the first calculation, so those aren't checked.", "formation_energy_from_the_elements_in_mid_gap": {"VASP_eV": -1.24, "dft_eV": -1.26, "difference_as_percent": -1.3}, "search_by_charge": {"−1": "It found no state more than 0.05 eV lower."}}}, "HSE06": {"method": {"name": "HSE06 supercell at one k-point, with the atoms relaxed from where r²SCAN left them after a search in PBEsol, and corrected for its size, with r²SCAN's changes of energy in a larger supercell of 115 atoms", "program": "Our DFT code, after the semilocal runs in VASP 6.6.1, with our own scripts for the search, the relaxations and the size correction", "known_error": "As it's run here, 22 levels of single acceptors were 0.12 eV from measured ones on average, or 29% of their mean depth. It gave no value for 2 more, which may be the harder ones. The tests of the method as it's run here weren't blind: the calculation, and our rules for which values count, were refined after results on those cases had been seen, though nothing was fitted to them."}, "values": {"host_band_gap_eV": 3.12, "stable_charges": [0, -1], "transition_levels": [{"charges": "0/-1", "rests_on": "a hydrogen-like model with r²SCAN's band mass", "above_valence_band_eV": 0.0, "below_conduction_band_eV": 3.12, "kind": "shallow acceptor"}]}}, "DD-RSH-CAM": {"method": {"name": "DD-RSH-CAM supercell at one k-point, with the atoms relaxed from where r²SCAN left them after a search in PBEsol, and corrected for its size, with r²SCAN's changes of energy in a larger supercell of 115 atoms", "program": "Our DFT code, after the semilocal runs in VASP 6.6.1, with our own scripts for the search, the relaxations and the size correction", "known_error": "As it's run here, 20 levels of single acceptors were 0.53 eV from measured ones on average, or 122% of their mean depth, and mostly too deep. We count that as a miss. It gave no value for 4 more, which may be the harder ones. The tests of the method as it's run here weren't blind: the calculation, and our rules for which values count, were refined after results on those cases had been seen, though nothing was fitted to them."}, "values": {"host_band_gap_eV": 3.86, "stable_charges": [1, -1], "further_charges_may_be_stable": true, "transition_levels": [{"charges": "+1/-1", "rests_on": "a bond between the host's own O atoms, which the guest hardly binds or doesn't bind, in the structure that was found", "above_valence_band_eV": 0.01, "below_conduction_band_eV": 3.85}]}}}, "agreement": "The functionals r²SCAN, HSE06 and DD-RSH-CAM agree that this defect can turn negative (an acceptor level), but not on whether it can also turn positive (a donor level): in r²SCAN and HSE06 it is stable at a charge of 0 and −1; in DD-RSH-CAM at +1 and −1. A level counts here however deep it is, and needn't dope the crystal. Further charges may be stable in DD-RSH-CAM. The one level that can be compared is (0/−1): r²SCAN and HSE06 make it shallow by the same hydrogen-like model, and differ by under 1% of the gap. These results aren't independent: the hybrids start from r²SCAN's structures and spins, or from each other's, and try no other charge, and r²SCAN takes HSE06's band edges.", "formation_energy_from_the_elements_in_mid_gap": {"about": "The guest comes from its element at 0 K, and any atom that it replaces returns to its own, so no compound limits their chemical potentials. The Fermi level is in the middle of HSE06's gap, and each method has its own lowest charge there. The elements have r²SCAN's structures and magnetic orders in each method, but for weak moments and moves worth under 0.05 eV, and any change that r²SCAN found in a larger supercell is added in each. Unless it's noted otherwise, the r²SCAN and rev-vdW-DF2 values are VASP's, shifted by our DFT code's difference from it on single points in r²SCAN. The HSE06 value comes from the same code and supercells as its levels, with no dispersion forces. The rev-vdW-DF2 value comes from single points in VASP on r²SCAN's structures and spins, at each charge within 0.5 eV of the lowest in r²SCAN. HSE06's and rev-vdW-DF2's formation energies haven't been checked against measurements.", "r²SCAN": {"program": "VASP, shifted towards our DFT code", "charge": -1, "energy_eV": -1.26}, "HSE06": {"program": "our DFT code", "charge": -1, "energy_eV": -1.57, "by_charge_with_fermi_level_at_valence_band_top_eV": {"−1": -0.01}}, "rev-vdW-DF2": {"program": "VASP, shifted towards our DFT code", "charge": -1, "energy_eV": -1.27}, "agreement": {"on_the_sign": "they agree", "spread_eV": 0.31, "spread_as_percent_of_the_mean_size": 23}}, "explaining_quantities": {"about": "These are for the first supercell, and the charges that came out stable, except those whose energy is only an estimate. Each functional relaxes from the last one's structure, and stops once it's predicted to gain under 8 meV more (16 in r²SCAN, after its first step), so distances may be a few hundredths of an Å off its own minimum, or still the last one's. One k-point can split bonds that should be equal, by as much as 6% for a soft centre in a narrow gap, and so a splitting of that size doesn't show a real distortion. A guest's move off its site may be false too. Orbitals are Kohn–Sham ones at the supercell's one k-point, which misses the band edges, and count from that functional's own valence-band top with no correction for the cell's charge, so they aren't transition levels. The nearest atoms needn't all be bonded.", "host_band_edges_on_r²SCAN's_structure_with_the_mean_potentials_aligned": {"r²SCAN": {"valence_band_top_eV": 0.0, "conduction_band_bottom_eV": 2.14}, "HSE06": {"valence_band_top_eV": -0.37, "conduction_band_bottom_eV": 2.69}}, "host_static_permittivity_in_r²SCAN_principal_values": [16.8, 52.2, 52.2], "r²SCAN": {"moments_and_shares": "within VASP's atomic spheres", "nearest_atoms_of_the_replaced_atom_Å": {"O": [2.48, 2.49, 2.49, 2.49, 2.8, 2.8, 2.81, 2.81]}, "by_charge": {"-1": {"no_atom_moved_in_this_functional": true, "nearest_atoms_Å": {"O": [2.03, 2.03, 2.03, 2.03], "Ti": [2.91, 2.91, 2.91, 2.91]}, "guest_off_its_site_Å": 0.95, "largest_move_of_a_host_atom_Å": 0.08, "the_cell's_moment_μB": 0, "highest_filled_orbital": {"eV": -0.49, "percent_on_the_guest": 0}, "lowest_empty_orbital": {"eV": 2.12, "percent_on_the_guest": 0}}}}, "HSE06": {"moments_and_shares": "Hirshfeld's and Voronoi's, in our DFT code", "nearest_atoms_of_the_replaced_atom_Å": {"O": [2.46, 2.46, 2.46, 2.46, 2.82, 2.82, 2.82, 2.82]}, "by_charge": {"-1": {"nearest_atoms_Å": {"O": [2.01, 2.01, 2.01, 2.01], "Ti": [2.89, 2.89, 2.89, 2.89]}, "guest_off_its_site_Å": 0.96, "largest_move_of_a_host_atom_Å": 0.08, "the_cell's_moment_μB": 0, "highest_filled_orbital": {"eV": -0.54, "percent_on_the_guest": 0}, "lowest_empty_orbital": {"eV": 3.13, "percent_on_the_guest": 0}}}}, "DD-RSH-CAM": {"moments_and_shares": "Hirshfeld's and Voronoi's, in our DFT code", "nearest_atoms_of_the_replaced_atom_Å": {"O": [2.45, 2.45, 2.45, 2.45, 2.83, 2.83, 2.83, 2.83]}, "by_charge": {"+1": {"nearest_atoms_Å": {"O": [2.0, 2.01, 2.01, 2.03], "Ti": [2.87, 2.88, 2.92, 2.92]}, "guest_off_its_site_Å": 0.97, "largest_move_of_a_host_atom_Å": 1.38, "the_cell's_moment_μB": 0, "highest_filled_orbital": {"eV": -0.53, "percent_on_the_guest": 0}, "lowest_empty_orbital": {"eV": 3.83, "percent_on_the_guest": 0}}, "-1": {"nearest_atoms_Å": {"O": [2.0, 2.0, 2.01, 2.01], "Ti": [2.88, 2.88, 2.88, 2.88]}, "guest_off_its_site_Å": 0.98, "largest_move_of_a_host_atom_Å": 0.08, "the_cell's_moment_μB": 0, "highest_filled_orbital": {"eV": -0.54, "percent_on_the_guest": 0}, "lowest_empty_orbital": {"eV": 3.87, "percent_on_the_guest": 0}}}}}, "structure": {"host": {"relaxed_in": "r²SCAN", "relaxed_by": "our DFT code", "cell": {"a": 3.842, "c": 4.483}, "sites": [["Pb", "1a", 0, 0, 0], ["Ti", "1b", 0.5, 0.5, 0.4515], ["O", "1b", 0.5, 0.5, 0.8398], ["O", "2c", 0.5, 0, 0.3487]], "starting_structure": "a measured one from the Crystallography Open Database"}, "defect_in_r²SCAN": {"supercell_vectors_Å": [[7.685, -3.842, 4.483], [3.842, 7.685, -4.483], [-3.842, 7.685, 4.483]], "the_16_nearest_atoms_from_the_guest_by_charge_Å": {"-1": [["O", -1.91, 0.0, 0.67], ["O", 0.0, 1.92, 0.66], ["O", 1.92, 0.0, 0.67], ["O", 0.01, -1.92, 0.68], ["Ti", -1.91, -1.91, 1.08], ["Ti", -1.9, 1.92, 1.08], ["Ti", 1.92, 1.92, 1.06], ["Ti", 1.92, -1.9, 1.09], ["O", -1.95, -1.97, -1.62], ["O", 1.97, 1.97, -1.63], ["O", -1.96, 1.98, -1.63], ["O", 1.98, -1.97, -1.63], ["Pb", 0.01, 0.02, 3.55], ["Pb", -3.77, 0.0, -0.95], ["Pb", 0.01, -3.78, -0.94], ["Pb", 3.79, 0.0, -0.95]]}}}, "notes": {"on all the methods": ["Charges from +1 to −1 were calculated, in a supercell of 60 atoms whose images lie 9.7 Å apart. There, at one mean-value k-point, away from Γ, VASP relaxed 22 defect structures with PBEsol, and then, with r²SCAN, the best at each charge that the defect held. A relaxation stops, often at its first step in the second functional, once it is predicted to gain under 4 meV more in the first or 8 meV in the second (16 after its first step), and that gain is counted. One that runs out of steps may have up to 50 meV left. The size correction (after Kumagai and Oba) uses a static permittivity of 17 to 52 by axis. Of the structures in PBEsol, 4 began from random distortions, at a charge of −1. Where PBEsol left other forms near the best there, the lowest few were relaxed in r²SCAN too. Next, one in PBEsol began from the best structure of a nearby charge. Last, at +1, six in PBEsol began with two of the host's O atoms joined, which led to a lower state at a charge of +1. That stage, with its finds carried to nearby charges, lowered the first supercell's own state by 0.11 eV at +1.", "Only the nearest neighbours are listed, so longer bonds may be left out.", "Every value leaves out spin–orbit coupling, which in r²SCAN narrows the host's gap by 0.02 eV (1%).", "The host was relaxed with its symmetry kept. On a coarser k-mesh that both codes took, VASP's gap with the supercell's PAW files differs from our DFT code's in HSE06 by −0.065 eV (−2.1%), and in DD-RSH-CAM by −0.062 eV (−1.7%). The conduction-band bottom is set by our DFT code's gap, so depths below it from VASP's cells would change by as much against VASP's own.", "DD-RSH-CAM's share of exact exchange comes from the electronic permittivity in r²SCAN, and wasn't made self-consistent. Fitted to the screening in the random-phase approximation on r²SCAN's bands, its inverse range is 1.40 Å⁻¹.", "The search can still miss a lower structure. In 91 settled defects of a random sample, twelve further random starting structures at each charge that they held lowered the least energy at some Fermi level by over 0.1 eV in 11, in r²SCAN's first supercell. The median of those falls was 0.4 eV (17% of the gap), and the largest 1.9 eV. Counting unstable charges too, 27 of 424 states fell by over 0.1 eV. This record's values include no such further random structures.", "At a charge of +1, the search's last stage replaced its earlier state, for a gain of under 0.5 eV. That earlier state could still be the lower in a larger supercell or a hybrid.", "To scale any error here, 0.1 eV is 3.3% of this crystal's gap in HSE06. The tests and other runs of ours that the methods' notes cite mostly used earlier builds of the programs."], "on r²SCAN": ["Aligned by the mean electrostatic potential, HSE06's valence-band top lies 0.37 eV below r²SCAN's, and its conduction-band bottom 0.55 eV above r²SCAN's, whose gap is 2.14 eV with the supercell's settings. Unless it is said below, a deep level stays put while those edges move, so its depth changes by that edge's shift.", "With r²SCAN, VASP also relaxed the states that are stable or nearly so in a larger supercell, of 115 atoms whose images lie 12.2 Å apart, and corrected them likewise. That changed their energies by −0.04 eV at −1. The results include those changes, while the structures are the first cell's. Any other charge takes the change of the nearest one that was repeated. Counting from the valence-band top, the first cell alone gave (0/−1) shallow, under 0.01 eV from the valence-band top by a hydrogen-like model.", "The level (0/−1) is shallow: no deeper state of its hole was found by a search that began in PBEsol, and a hydrogen-like model with a calculated band mass of 0.55 free-electron masses binds it by under 0.01 eV.", "At a charge of −1, it has 4 O at 2.03 Å, where Pb had 8 O at 2.48 to 2.81 Å (of which 4 O are now 3.23 Å away), and lies 1.0 Å off the site.", "With the Fermi level at the valence-band top, the formation energy is 2.63 eV at a charge of +1. By these runs that charge is never stable, and in a larger cell the defect may not keep it.", "O₂ is taken as no richer than at 1000 K and 1 bar, and all else is at 0 K. With the Fermi level less than 1.33 eV below the conduction-band bottom its energy is below zero, so it would form until it had pushed the Fermi level back.", "In such a compound of Pb and Ti, HSE06's gap may be too wide as well as too narrow, and the levels' depths err with it. The edges' error also passes into the formation energies of charged states, and of those with a shallow or localised carrier.", "The chemical potentials rest on energies at 0 K in r²SCAN, by our DFT code, of the elements, the host and any competing phases, each relaxed within its symmetry and searched for lower magnetic states in small cells. Those phases were picked from lists of known and predicted crystals by earlier calculations and learned potentials' estimates, so one may have been missed. Unmeasured cells that seem to be only the host with a little of the guest weren't counted."], "on HSE06": ["Our DFT code then relaxed the perfect cell and three of the defect's structures in HSE06, on the same lattice. The perfect cell's atoms moved by up to 0.04 Å, which gained 0.22 eV, and the defect's structures were given the same moves beforehand. The valence-band top and the gap of 3.12 eV are HSE06's by our DFT code for the crystal's own cell, whose atoms were relaxed likewise, but on a k-mesh and with its symmetry kept. That widened the gap by 0.06 eV.", "At each structure's end our DFT code searched for a lower electronic state, with the net spin free. The atoms were held in that search, so it can miss a state that is lower only once they have moved. For the states that count it found none more than 0.03 eV lower.", "With r²SCAN, VASP also relaxed the states that are stable or nearly so in a larger supercell, of 115 atoms whose images lie 12.2 Å apart, and corrected them likewise. That changed their energies by −0.04 eV at −1. HSE06 wasn't run in that cell, and its energies at those charges are given the same changes. Any other charge takes the change of the nearest one that was repeated.", "As the Fermi level rises through the gap, the defect's charge goes from 0 to −1. (0/−1) is shallow: no deeper state of its hole was found, and a hydrogen-like model with a calculated band mass of 0.55 free-electron masses binds it by under 0.01 eV. No positive state was found to be stable in the gap (though the crossing (+1/−1) lies only 0.32 eV inside the valence band).", "Counting from the valence-band top, the study from r²SCAN's energies, in HSE06's gap of 3.06 eV on r²SCAN's structure, has (0/−1) shallow, under 0.01 eV from the valence-band top by a hydrogen-like model.", "At a charge of −1, it has 4 O at 2.01 Å, where Pb had 8 O at 2.45 to 2.83 Å (of which 4 O are now 3.25 Å away), and lies 1.0 Å off the site.", "At a charge of +1 it can rearrange, but the best such structure that was found misses being stable by 0.66 eV where it comes nearest: it has 4 O at 2.01 to 2.04 Å, where Pb had 8 O at 2.45 to 2.83 Å (of which 4 O are now 3.19 to 3.29 Å away), and lies 0.9 Å off the site, and one O atom has moved 1.4 Å off its site, and two O have formed a bond of 1.45 Å.", "In HSE06 some of the charge is in a band at a charge of 0, so that state is left out.", "The defect's own relaxation in HSE06 gained 0.03 eV at +1 and 0.01 eV at −1.", "These further numbers aren't settled. A state at a charge of 0 isn't counted, since some of the charge is in a band. If it is counted, then by HSE06's own states, at +1, 0 and −1, (0/−1) lies 0.31 eV inside the valence band. The energy of so spread a hole depends on the cell. At its one k-point, the perfect crystal's highest filled level lies 0.53 eV below the valence-band top, and the hole gains up to 0.16 eV by exchange with itself.", "A shallow level's depth isn't the hybrid's own, since the model takes the mass and permittivity that the study in r²SCAN used. In such a compound of Pb and Ti, HSE06's gap may be too wide as well as too narrow, and the levels' depths err with it."], "on DD-RSH-CAM": ["Our DFT code then relaxed the perfect cell and three of the defect's structures in DD-RSH-CAM, on the same lattice. The perfect cell's atoms moved by up to 0.05 Å, which gained 0.43 eV, and the defect's structures were given the same moves beforehand. The valence-band top and the gap of 3.86 eV are DD-RSH-CAM's by our DFT code for the crystal's own cell, whose atoms were relaxed likewise, but on a k-mesh and with its symmetry kept. That widened the gap by 0.10 eV. DD-RSH-CAM's share of exact exchange falls from 100% at short range to 17% at long range, which is the inverse of the crystal's electronic permittivity, and is half way between at 0.3 Å. Where a band edge is made of d levels whose shell isn't full, DD-RSH-CAM's gap can be far too wide: by 1 to 3 eV in the monoxides from MnO to NiO (Liu et al., 2020, J. Phys.: Condens. Matter 32, 015502). In our tests it is 0.7 eV too wide in TiO₂, whose shell is empty, and in LiCoO₂, whose cobalt has no moment, it is 6.5 eV where HSE06 gives 4.2.", "At each structure's end our DFT code searched for a lower electronic state, with the net spin free. The atoms were held in that search, so it can miss a state that is lower only once they have moved. For the states that count it found none more than 0.03 eV lower.", "With r²SCAN, VASP also relaxed the states that are stable or nearly so in a larger supercell, of 115 atoms whose images lie 12.2 Å apart, and corrected them likewise. That changed their energies by −0.04 eV at −1. DD-RSH-CAM wasn't run in that cell, and its energies at those charges are given the same changes. Any other charge takes the change of the nearest one that was repeated.", "As the Fermi level rises through the gap, the defect's charge goes from +1 to −1. (+1/−1) lies 0.01 eV above the valence-band top and 3.85 eV below the conduction-band bottom. It takes more than one electron at once, but there the charge 0 lies 0.00 eV higher by a hydrogen-like estimate, so near that a negative U isn't shown.", "Counting from the valence-band top, the study from r²SCAN's energies, in HSE06's gap of 3.1 eV, has (0/−1) shallow, under 0.01 eV from the valence-band top by a hydrogen-like model.", "At a charge of −1, it has 4 O at 2.01 Å, where Pb had 8 O at 2.44 to 2.84 Å (of which 4 O are now 3.28 Å away), and lies 1.0 Å off the site. At a charge of +1, it has 4 O at 2.01 Å, where Pb had 8 O at 2.44 to 2.84 Å (of which 4 O are now 3.27 to 3.33 Å away), and lies 1.0 Å off the site, and one O atom has moved 1.4 Å off its site, and two O have formed a bond of 1.44 Å.", "In DD-RSH-CAM some of the charge is in a band at a charge of 0, so that state is left out.", "The defect's own relaxation in DD-RSH-CAM gained 0.07 eV at +1 and 0.01 eV at −1.", "A charge of 0 came out stable in r²SCAN, and here its energy is only an estimate, so the level that skips it may be false.", "The level (+1/−1) lies so near the valence-band top that the charge +1 may not be stable.", "At a charge of +1, some of the holes are in a bond between the host's own O atoms. In DD-RSH-CAM the lowest such bond that we found in the perfect crystal, calculated likewise, has its own level (+2/0) 0.06 eV below the valence-band top. The defect's state in DD-RSH-CAM lies only 0.13 eV lower than it would with such holes in such bonds far away (by that bond's energy in the first supercell), so the level (+1/−1) is nearly the host's own.", "This Li has no valence electron left to give once the defect's charge is −1, so at +1 the further holes are on the host's atoms."]}, "run_times": ["HSE06 single point, with a search for lower states, in our DFT code (60 atoms): 451 s on 8 vCPUs (Intel Xeon).", "HSE06 relaxation, with a search for lower states, in our DFT code, 4 runs (60 atoms): 306 to 640 s each on 8 vCPUs (AMD EPYC).", "HSE06 band edges of the host in our DFT code (5 atoms): 8 s on 16 vCPUs (AMD EPYC).", "HSE06 relaxation of the host's own cell in our DFT code (5 atoms): 46 s on 8 vCPUs (Intel Xeon).", "HSE06 band edges of the host in our DFT code (5 atoms): 23 s on 8 vCPUs (Intel Xeon).", "DD-RSH-CAM single point, with a search for lower states, in our DFT code (60 atoms): 396 s on 8 vCPUs (AMD EPYC).", "DD-RSH-CAM relaxation, with a search for lower states, in our DFT code, 4 runs (60 atoms): 291 to 1,052 s each on 8 vCPUs (AMD EPYC, Intel Xeon).", "DD-RSH-CAM band edges of the host in our DFT code (5 atoms): 13 s on 16 vCPUs (AMD EPYC).", "DD-RSH-CAM relaxation of the host's own cell in our DFT code (5 atoms): 74 s on 8 vCPUs (Intel Xeon).", "DD-RSH-CAM band edges of the host in our DFT code (5 atoms): 29 s on 8 vCPUs (AMD EPYC).", "HSE06 single point of a reference in our DFT code, 2 runs (1 atoms): 10 to 18 s each on 8 vCPUs (AMD EPYC).", "r²SCAN single point, with a search for lower states, in our DFT code, 2 runs (60 atoms): 62 to 81 s each on 8 vCPUs (Intel Xeon).", "r²SCAN single point of a reference in our DFT code, 2 runs (1 atoms): 3 to 4 s each on 8 vCPUs (AMD EPYC)."]}